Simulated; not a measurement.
{"material": "amorphous Sc₀.₆Ga₀.₄O₁.₅ on GaN", "family": "amorphous insulators on GaN and silicon carbide", "design": {"channel": "GaN", "host": "Sc", "guest": "Ga", "share": 0.4, "nitrogen": 0}, "what": "one cell of amorphous Sc₀.₆Ga₀.₄O₁.₅", "formula": "Ga18Sc28O69", "method": "Quenched from the melt with the learned potential PET-MAD, which also gave the vibrations, and relaxed with its cell in r²SCAN (our DFT code). The gap with vibrations is from one snapshot, so its difference from the gap at rest is noisy. A gap is at Γ. It passes over one filled level for every 20 anions, and up to as many empty ones that are spread over fewer than ten atoms. The optical permittivity is from r²SCAN in VASP.", "check_against_measurements": {"summary": "Barriers for holes were compared with 18 photoemission values from three groups, mostly of simple oxides on GaN. A change of insulator within one group's values was 0.63 eV off, against 1.03 eV for predicting no change, but among the metal oxides alone it was hardly better than predicting no change. Barriers for electrons failed the same check (1.6 eV off, no better than no change), and oxynitrides, the interface's own dipole and the other properties are unchecked.", "properties": {"barrier for holes": {"bar": "missed, with an error in a change of 0.63 eV, where 0.5 was allowed and predicting no change gives 1.03", "least_change_taken_as_resolved": "0.65 eV"}}, "failed": {"barrier for electrons": "an error in a change of 1.63 eV, against a bar of 0.50 and 1.60 for predicting no change"}}, "known_limit": "Against 12 measured cases on GaN and SiC, ten of this method's conduction edges were within about 0.8 eV, as often high as low. MgO's was about 3 eV too low, and that of an oxide of Al and Ti 1.5 eV too high. So a change in the barrier for electrons between insulators was no better than predicting none.", "caveats": ["By our own rule, a cell is partly crystallised if its cations' strongest Bragg peak is over half a perfect crystal's. Glassy ones have 0.15 to 0.4 of it, and some lie between.", "The hybrid's gaps of these glasses can miss those of real films by about 2 eV either way. Silica's is 9.9 eV against a measured 8.9 (Afanas'ev and Stesmans, 2000), and MgO's barriers on GaN are 2.3 eV for holes and 0.1 for electrons, against a measured 1.2 and 2.8 (Supardan and colleagues, 2019)."], "quench_ps": 13.8, "partly_crystallised": false, "density_g_cm3": 4.238, "optical_permittivity_zz": 3.922, "gap_ev": {"r2scan": 3.729, "hse06": 4.796, "dielectric_dependent_pbe0": 5.587, "dielectric_dependent_pbe0_with_vibrations": 5.26}, "cations": {"Ga": {"anions_around": 4.611, "median_bond_angstrom": 1.894}, "Sc": {"anions_around": 5.929, "median_bond_angstrom": 2.122}}, "largest_force_left_ev_angstrom": 0.035, "structure_from_learned_potential": {"lattice_angstrom": [[11.258, 0.0, 0.0], [0.0, 11.258, 0.0], [0.0, 0.0, 11.258]], "sites_fractional": [["O", 0.1353, 0.1051, 0.8978], ["O", 0.2257, 0.3405, 0.7837], ["O", 0.835, 0.4313, 0.1813], ["O", 0.6212, 0.1024, 0.1169], ["Ga", 0.3005, 0.5469, 0.6977], ["O", 0.6825, 0.2815, 0.3374], ["O", 0.5513, 0.452, 0.5029], ["Ga", 0.6459, 0.5782, 0.4491], ["Sc", 0.0168, 0.1802, 0.2945], ["Ga", 0.6946, 0.518, 0.1265], ["O", 0.787, 0.1801, 0.6094], ["Ga", 0.5144, 0.6686, 0.2384], ["Sc", 0.7152, 0.0232, 0.9737], ["O", 0.5997, 0.3802, 0.1218], ["Ga", 0.9265, 0.5982, 0.5336], ["O", 0.4028, 0.3586, 0.3446], ["Ga", 0.0468, 0.6487, 0.7754], ["Sc", 0.5529, 0.9712, 0.3355], ["Sc", 0.4021, 0.2777, 0.8657], ["Ga", 0.995, 0.6795, 0.2988], ["O", 0.4387, 0.4963, 0.7683], ["O", 0.813, 0.8972, 0.5995], ["O", 0.5336, 0.9178, 0.6783], ["O", 0.0517, 0.3759, 0.5974], ["Sc", 0.2749, 0.2597, 0.6252], ["Sc", 0.1941, 0.7755, 0.9222], ["O", 0.5709, 0.2839, 0.8182], ["O", 0.1237, 0.5256, 0.1226], ["O", 0.7594, 0.8702, 0.0901], ["O", 0.6996, 0.0736, 0.8077], ["O", 0.2765, 0.9407, 0.6064], ["Ga", 0.1325, 0.4395, 0.4572], ["O", 0.4773, 0.6465, 0.4102], ["Sc", 0.9477, 0.8366, 0.0429], ["Sc", 0.7745, 0.1511, 0.4134], ["O", 0.3103, 0.14, 0.4872], ["Sc", 0.2244, 0.1199, 0.0471], ["Sc", 0.912, 0.9044, 0.4471], ["O", 0.3184, 0.9948, 0.1475], ["O", 0.8436, 0.1329, 0.2277], ["O", 0.3998, 0.1404, 0.9749], ["O", 0.6468, 0.6963, 0.574], ["O", 0.9874, 0.4914, 0.8437], ["O", 0.4528, 0.9064, 0.4549], ["Ga", 0.8571, 0.4274, 0.347], ["Sc", 0.4305, 0.0499, 0.5871], ["O", 0.3329, 0.6883, 0.6129], ["O", 0.2374, 0.5431, 0.3805], ["O", 0.7372, 0.4203, 0.7378], ["O", 0.2124, 0.612, 0.8207], ["Sc", 0.4787, 0.7678, 0.5543], ["Sc", 0.1478, 0.9085, 0.2303], ["Sc", 0.5326, 0.2665, 0.4321], ["Sc", 0.972, 0.1549, 0.9606], ["O", 0.39, 0.4168, 0.9843], ["Sc", 0.2107, 0.0133, 0.7662], ["O", 0.2862, 0.4421, 0.5672], ["O", 0.5185, 0.7127, 0.8522], ["O", 0.9005, 0.9992, 0.9764], ["O", 0.067, 0.1805, 0.1156], ["Ga", 0.7577, 0.7633, 0.6782], ["Ga", 0.8213, 0.527, 0.8186], ["O", 0.0747, 0.6276, 0.6084], ["Ga", 0.172, 0.0315, 0.496], ["O", 0.1608, 0.0657, 0.3256], ["O", 0.9088, 0.2866, 0.4064], ["O", 0.1505, 0.7349, 0.2713], ["O", 0.7949, 0.5084, 0.4782], ["O", 0.3267, 0.7174, 0.0276], ["O", 0.0005, 0.5238, 0.3814], ["O", 0.3227, 0.2443, 0.1522], ["O", 0.1186, 0.8297, 0.7571], ["O", 0.5994, 0.0925, 0.4958], ["Sc", 0.5612, 0.4031, 0.684], ["Sc", 0.4244, 0.5866, 0.943], ["Sc", 0.9633, 0.2139, 0.5857], ["Sc", 0.2886, 0.2089, 0.323], ["O", 0.1429, 0.2984, 0.3708], ["O", 0.7494, 0.8043, 0.8324], ["Ga", 0.3893, 0.5001, 0.4375], ["Sc", 0.6641, 0.7486, 0.9699], ["O", 0.3863, 0.5665, 0.1983], ["Ga", 0.8144, 0.9695, 0.2103], ["O", 0.8692, 0.6389, 0.6982], ["Ga", 0.2266, 0.594, 0.2238], ["O", 0.5046, 0.8311, 0.2153], ["O", 0.7817, 0.5713, 0.9732], ["O", 0.4683, 0.1277, 0.2985], ["Ga", 0.0661, 0.3645, 0.7672], ["Sc", 0.6974, 0.0252, 0.6439], ["O", 0.3449, 0.1297, 0.735], ["Ga", 0.4561, 0.1257, 0.1298], ["O", 0.7934, 0.2179, 0.9812], ["O", 0.6591, 0.5923, 0.28], ["Sc", 0.4104, 0.8682, 0.0656], ["O", 0.0919, 0.8857, 0.473], ["O", 0.9645, 0.9058, 0.243], ["O", 0.1228, 0.885, 0.0555], ["O", 0.3253, 0.9021, 0.875], ["Sc", 0.7497, 0.2468, 0.8052], ["O", 0.906, 0.7268, 0.4285], ["O", 0.1198, 0.1262, 0.6254], ["O", 0.9231, 0.68, 0.1543], ["Sc", 0.4248, 0.3963, 0.153], ["Sc", 0.9748, 0.5516, 0.0468], ["Ga", 0.4806, 0.8705, 0.8244], ["O", 0.0136, 0.7032, 0.934], ["O", 0.9503, 0.2472, 0.7881], ["O", 0.9471, 0.0814, 0.4505], ["Sc", 0.7239, 0.2537, 0.1497], ["O", 0.5706, 0.6243, 0.0694], ["O", 0.5584, 0.9117, 0.9665], ["O", 0.4636, 0.2678, 0.6013], ["O", 0.7393, 0.9617, 0.3559], ["Sc", 0.1796, 0.7855, 0.5963]]}, "structure_after_r2scan": {"lattice_angstrom": [[11.26, -0.175, 0.019], [-0.175, 11.346, -0.153], [0.019, -0.153, 11.1]], "sites_fractional": [["O", 0.1355, 0.097, 0.8975], ["O", 0.2275, 0.3336, 0.7892], ["O", 0.8315, 0.4272, 0.1817], ["O", 0.6216, 0.0976, 0.1245], ["Ga", 0.3082, 0.5582, 0.6969], ["O", 0.695, 0.2937, 0.3469], ["O", 0.5488, 0.4585, 0.5065], ["Ga", 0.6462, 0.5814, 0.4497], ["Sc", 0.0182, 0.181, 0.295], ["Ga", 0.6956, 0.5136, 0.1231], ["O", 0.7904, 0.177, 0.6135], ["Ga", 0.5178, 0.6643, 0.2356], ["Sc", 0.7171, 0.023, 0.9725], ["O", 0.5983, 0.3733, 0.1236], ["Ga", 0.9253, 0.598, 0.5303], ["O", 0.4039, 0.3619, 0.3434], ["Ga", 0.051, 0.6542, 0.7699], ["Sc", 0.5521, 0.9793, 0.3283], ["Sc", 0.3977, 0.2651, 0.868], ["Ga", 0.9937, 0.6638, 0.2969], ["O", 0.4422, 0.5071, 0.7706], ["O", 0.8164, 0.8985, 0.6011], ["O", 0.5298, 0.921, 0.6771], ["O", 0.0631, 0.3709, 0.6022], ["Sc", 0.2713, 0.264, 0.6241], ["Sc", 0.1943, 0.7793, 0.9257], ["O", 0.5682, 0.2834, 0.818], ["O", 0.1172, 0.5236, 0.1222], ["O", 0.7584, 0.8705, 0.0898], ["O", 0.6966, 0.0731, 0.8064], ["O", 0.2754, 0.9404, 0.599], ["Ga", 0.1305, 0.4421, 0.4582], ["O", 0.4775, 0.6473, 0.407], ["Sc", 0.9466, 0.841, 0.0452], ["Sc", 0.7762, 0.1527, 0.4185], ["O", 0.3097, 0.1389, 0.4861], ["Sc", 0.2189, 0.0958, 0.052], ["Sc", 0.9098, 0.9029, 0.4415], ["O", 0.3349, 0.9905, 0.1576], ["O", 0.8418, 0.1356, 0.2297], ["O", 0.3984, 0.1292, 0.9734], ["O", 0.6472, 0.7031, 0.5728], ["O", 0.9896, 0.4975, 0.8398], ["O", 0.4547, 0.9109, 0.4491], ["Ga", 0.8408, 0.4134, 0.3518], ["Sc", 0.4313, 0.0566, 0.5847], ["O", 0.3348, 0.6967, 0.611], ["O", 0.2379, 0.5424, 0.378], ["O", 0.7378, 0.4178, 0.7353], ["O", 0.2142, 0.614, 0.8214], ["Sc", 0.4813, 0.775, 0.5479], ["Sc", 0.1405, 0.9027, 0.244], ["Sc", 0.5347, 0.2745, 0.4311], ["Sc", 0.9752, 0.154, 0.9586], ["O", 0.3881, 0.4118, 0.982], ["Sc", 0.2106, 0.0105, 0.7618], ["O", 0.2891, 0.4469, 0.5698], ["O", 0.5022, 0.7216, 0.8678], ["O", 0.9002, 0.9984, 0.9748], ["O", 0.0677, 0.175, 0.1152], ["Ga", 0.7625, 0.7653, 0.6794], ["Ga", 0.824, 0.5276, 0.8148], ["O", 0.077, 0.6241, 0.6009], ["Ga", 0.1722, 0.0328, 0.4927], ["O", 0.1598, 0.0686, 0.3194], ["O", 0.9135, 0.2856, 0.4141], ["O", 0.1477, 0.729, 0.273], ["O", 0.7901, 0.5089, 0.4805], ["O", 0.314, 0.7173, 0.0387], ["O", 0.9963, 0.5169, 0.3825], ["O", 0.321, 0.2365, 0.1496], ["O", 0.1198, 0.8225, 0.7484], ["O", 0.6005, 0.099, 0.4957], ["Sc", 0.5588, 0.4059, 0.6889], ["Sc", 0.4132, 0.5839, 0.9503], ["Sc", 0.9676, 0.2122, 0.59], ["Sc", 0.2903, 0.21, 0.323], ["O", 0.1473, 0.2976, 0.3763], ["O", 0.7454, 0.803, 0.836], ["Ga", 0.3883, 0.5023, 0.4376], ["Sc", 0.6556, 0.7526, 0.9742], ["O", 0.3859, 0.563, 0.1897], ["Ga", 0.8112, 0.9734, 0.2108], ["O", 0.8713, 0.6423, 0.6979], ["Ga", 0.2276, 0.594, 0.2195], ["O", 0.5155, 0.8248, 0.2113], ["O", 0.7846, 0.5644, 0.9734], ["O", 0.4734, 0.1403, 0.3016], ["Ga", 0.0718, 0.3689, 0.7737], ["Sc", 0.697, 0.0217, 0.6409], ["O", 0.3435, 0.1305, 0.7322], ["Ga", 0.4561, 0.1236, 0.129], ["O", 0.7934, 0.2132, 0.9816], ["O", 0.6602, 0.5912, 0.2784], ["Sc", 0.4139, 0.863, 0.0693], ["O", 0.0945, 0.8872, 0.4572], ["O", 0.9594, 0.9102, 0.2421], ["O", 0.1258, 0.8977, 0.0616], ["O", 0.3221, 0.9039, 0.8765], ["Sc", 0.7468, 0.2468, 0.8044], ["O", 0.909, 0.7249, 0.4277], ["O", 0.1198, 0.1227, 0.6263], ["O", 0.9226, 0.6828, 0.1527], ["Sc", 0.4229, 0.391, 0.1509], ["Sc", 0.9736, 0.5564, 0.0404], ["Ga", 0.4774, 0.8758, 0.8253], ["O", 0.016, 0.7095, 0.9335], ["O", 0.9536, 0.2509, 0.7926], ["O", 0.9471, 0.0802, 0.4502], ["Sc", 0.7256, 0.2541, 0.1487], ["O", 0.5722, 0.616, 0.0655], ["O", 0.5597, 0.9175, 0.9674], ["O", 0.4603, 0.2717, 0.5991], ["O", 0.7368, 0.9636, 0.3587], ["Sc", 0.1808, 0.7836, 0.5818]]}, "run_times": ["r²SCAN and HSE06 on the channel's crystal in our DFT code (4 atoms): 11 s on 16 vCPUs (Intel Xeon).", "melt, quench and vibrations of the glass with PET-MAD, 6 runs (115 atoms): 1,354 to 2,599 s each on 4 vCPUs (AMD EPYC, Intel Xeon).", "r²SCAN relaxation of the glass in our DFT code, 6 runs (115 atoms): 100 to 635 s each on 16 vCPUs (AMD EPYC, Intel Xeon).", "levels of the glass in our DFT code, once with HSE06 and twice with dielectric-dependent PBE0, 6 runs (115 atoms): 388 to 642 s each on 16 vCPUs (AMD EPYC).", "melt and quench of the insulator on the channel with PET-MAD, 10 runs (297 atoms): 1,052 to 3,020 s each on 16 vCPUs (AMD EPYC, Intel Xeon).", "r²SCAN relaxation of the stack in our DFT code, 10 runs (387 atoms): 368 to 749 s each on 16 vCPUs (AMD EPYC, Intel Xeon)."]}